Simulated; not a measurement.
{"formula": "YAgNpS4", "space_group": "Imma", "property": "electric field gradients and quadrupole couplings", "method": {"name": "r²SCAN+rVV10", "program": "dft", "known_error": "In our tests on 74 crystals, none a known magnet or with a U, 83 quadrupole couplings lay typically 10% from the measured ones, but small ones can be far off, and in four salts with nearly degenerate d orbitals Fe's Mössbauer splittings were mostly 1.6 to 3 times too large."}, "notes": ["The gradients are for atoms at rest. Vzz is the tensor's principal value of largest size. A coupling is the size of eQVzz/h, for the isotope's tabulated quadrupole moment Q (Stone, IAEA, INDC(NDS)-0833, 2021). A site's number counts its element's sites in the structure's order.", "Spin–orbit coupling is left out, which can move the gradients at and beside Np. In our tests it moved some heavy elements' by next to nothing, and Bi's in Bi₂Se₃ by over half.", "The gradients are those of the magnetic state, whose order, uneven filling of the orbitals or slight distortion can give a site a gradient or an asymmetry that the structure's symmetry forbids. Where it makes a site's atoms differ, the largest is given. An NQR line leaves out the hyperfine field of that order, which would split it.", "The remaining notes are on the crystal's structure and ground state.", "A partly filled 5f shell has several states in r²SCAN, and a calculation can end in one that is up to 0.1 eV per atom above the lowest, with another gap and another ranking of the magnetic orders.", "The ground state's moments on neptunium are the spins alone, without the orbital moments that spin–orbit coupling brings. The real moments on neptunium, and their order, may be quite different, or they may vanish.", "r²SCAN puts the filled 5f levels of neptunium too high and the empty ones too low, so the real gap may be much wider than r²SCAN's.", "r²SCAN+rVV10 can choose the wrong magnetic order, or give one to a crystal that really has none."], "structure": {"cell": {"a": 7.851, "b": 8.039, "c": 11.134}, "sites": [["Ag", "4e", 0, 0.25, 0.632], ["Y", "4c", 0.25, 0.25, 0.25], ["Np", "4a", 0, 0, 0], ["S", "8h", 0, 0.0153, 0.2403], ["S", "8i", 0.2332, 0.25, 0.0044]], "relaxed_in": "r²SCAN+rVV10", "starting_structure": "a calculated one from the Alexandria database"}, "values": {"sites": {"Ag": {"Vzz_1e21_V_per_m2": -1.04, "asymmetry": 0.53}, "Y": {"Vzz_1e21_V_per_m2": 1.53, "asymmetry": 0.71}, "Np": {"Vzz_1e21_V_per_m2": null}, "S1": {"Vzz_1e21_V_per_m2": 3.16, "asymmetry": 0.3, "Vzz_axis": "towards a neighbouring Ag", "isotope": "33S", "quadrupole_coupling_size_MHz": 5.3, "highest_NQR_line_MHz": 2.69}, "S2": {"Vzz_1e21_V_per_m2": 2.87, "asymmetry": 0.18, "Vzz_axis": "towards a neighbouring Ag", "isotope": "33S", "quadrupole_coupling_size_MHz": 4.82, "highest_NQR_line_MHz": 2.43}}}, "ground_state": {"method": "r²SCAN+rVV10", "program": "dft", "energy_above_hull_meV_per_atom": null, "magnetic_order": "antiferromagnetic"}, "notes_on_the_results": {"notes": ["In 10²¹ V/m², Vzz comes out as −11.2 (asymmetry 0.72) at Np. That isn't given as a value, since the f shell may be partly filled, and this calculation can't be relied on for which of its orbitals are filled.", "By Löwdin's projections, S1's p orbital along the axis of Vzz holds 1.57 electrons, and the two across it 1.59 each on average; S2's p orbital along the axis of Vzz holds 1.55 electrons, and the two across it 1.56 each on average. These counts move charge from anions to cations, so they compare only between sites with like neighbours, and to about 0.03 electron. In our tests an imbalance of under 0.2 electron followed the gradient poorly.", "The remaining notes are on the crystal's structure and ground state.", "The f electrons can settle in several states here, and a plain start needn't reach the lowest. So after a first relaxation and search of the magnetic orders, the DFT code searched for it, on coarse settings and with no symmetry imposed. The r²SCAN+rVV10 structure and order were then found again, starting from that search's orbitals. A lower state may still exist, as in a larger cell. The crystal isn't compared with competing phases, since their orbitals weren't searched in that way. The ground state wasn't run with spin–orbit coupling."]}, "run_times": {"this_property": ["r²SCAN+rVV10 single point with electric field gradients (28 atoms, 64 k-points, spin-polarised): 9.4 min on 4 vCPUs (Intel Xeon).", "r²SCAN+rVV10 single point (28 atoms, 64 k-points, spin-polarised): 15 min on 4 vCPUs (Intel Xeon).", "Together these used 98 vCPU-minutes."]}}